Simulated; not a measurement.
{"property": "XPS core-level shifts at a defect", "host": "zinc-blende GaAs", "formula": "GaAs", "space_group": "F-43m", "defect": "Cu on a site of Ga next to N on a site of As", "symbol": "Cu_Ga–N_As(-2)", "charge": -2, "series": ["Core-level shifts of Cu in zinc-blende GaAs", "Core-level shifts of N in zinc-blende GaAs", "Core-level shifts of the host's atoms around a guest on a site of Ga next to N on a site of As in zinc-blende GaAs"], "method": "Every value is calculated by DFT, and not measured, in the plane-wave PAW program VASP 6.6.1. The cell has 216 sites, on a lattice from r²SCAN in our DFT code, with one mean-value k-point, a cutoff of 410 eV, a finer grid for the density than usual and the PAW files As_GW, Cu, Ga_GW and N. The Ga that gets a hole has Ga_d_GW instead, whose d shell is in the valence, both with the hole and without, but not in the relaxation or the table of atoms. The start is the lowest state of this charge in an earlier search of many sites, shapes and spins, in r²SCAN and HSE06. Its relaxation is in the meta-GGA r²SCAN, as a closed shell. That state's bonds, charges and core levels are used to choose at most three atoms, within 5.5 Å of the defect. On that structure, r²SCAN, the screened hybrid HSE06 and the GGA PBEsol give each one's binding energy as the difference of two total energies (ΔSCF), without and with a whole core hole. Its electron leaves the cell, the valence electrons relax, and the atoms and the other core electrons are held. The hole has no spin, and there is no spin–orbit coupling. Such an energy holds a constant of the PAW file, so only its shift is given, from a reference in the same supercell. Our own code aligns each cell with the perfect one by its far atoms' core levels, and takes out the potential of a charged defect's images, as Kumagai and Oba's point charges (Phys. Rev. B 89, 195205) in the crystal's calculated static permittivity. Bader charges are from critic2, with the smooth valence density summed in the whole density's basins, so they can differ from all-electron ones. The warm-ups start from neutral atoms' density, which in a charged cell draws a harmless warning from VASP's mixer (BRMIX).", "definitions": "A positive shift is to a higher binding energy. It's that between two peaks of one sample, with one Fermi level, in the limit of few defects. A defect that moves the Fermi level also moves all the peaks together, which isn't counted. A charged defect's own potential is counted, with no screening by free carriers or by a nearby defect of the other sign. The initial-state part is from the Kohn–Sham core level in the ground state, and the screening part is the rest, which is negative where the electrons screen the hole better than at the reference. The final state is the one that an SCF with a closed shell reached, and there are no satellites, widths or intensities. Few atoms lie beside a dilute defect, so a shift doesn't show that its peak could be seen. A small v is a vacancy.", "lab_check": "This method missed its lab check, whose mark was a mean miss of 25%. On 36 shifts of a host's atom with one or two known bonds changed, r²SCAN's mean miss was 0.63 eV, or 56% of the measured shifts' mean size (59% in HSE06 and 52% in PBEsol). Of the 34 that were measured at 0.3 eV or more, it gave 33 the right sign and 1 almost no shift, but it gave the smaller shift of Si–H in silicon the wrong sign. All are lines of O, C, Si, Ge or As, so no metal's line was checked, and none was measured at a lone defect in a bulk crystal. They are of the same bond at a surface, at an interface or in a film, where its strain, screening and charge differ. Our shift was too large in 13 of the 14 where our defect was charged (mostly O–H), and too small in 15 of the 22 where it was neutral. On 6 shifts between two forms of a guest, mostly in heavily doped or implanted samples, r²SCAN's mean miss was 2.55 eV (89%), with every sign right. Most of that miss is from two shifts in SiO₂ between forms of opposite charge, which it made about 2.5 times too large.", "known_error": "In our tests in r²SCAN, a cell about twice as large moved 35 shifts at 16 charged defects by a mean 0.02 eV (1.5% of their mean size) and at most 0.08, and 12 shifts at 6 neutral ones by a mean 0.04 eV (6%) and at most 0.15, at a deep defect in silicon. A cutoff of 600 eV with harder PAW files for the light elements moved 20 shifts by a mean 0.01 eV (0.7%). Like atoms' core levels in the perfect cells differ by up to 0.04 eV, and mostly by under 0.01, so a shift of under 0.1 eV means little. Searching 61 defects again, with three times the random moves, found a lower state at 7 of their 183 stable charges (4%).", "notes": ["With one k-point, atoms that should be alike beside a deep defect in silicon can differ in their places and shifts, and the most shifted of them is the one given. This host's narrow gap probably gives it the same error."], "lines": [{"line": "Cu 2p", "atom": "Cu1", "which": "the defect's own Cu", "neighbours_in_r²SCAN": "1 N at 2.10 Å and 3 As at 2.46 to 2.47 Å", "Bader_charge_in_r²SCAN_e": 0.35, "against": "the line of Cu_Ga(-2) in the same crystal", "shift_eV": {"r²SCAN": -0.27, "HSE06": -0.27, "PBEsol": -0.3}, "agreement_between_methods": "The three methods agree on the sign. They span 0.03 eV, or 11% of their mean size.", "parts_in_r²SCAN_eV": {"initial_state": -0.47, "screening": 0.2}, "alignment_and_images_included_in_r²SCAN_eV": -0.03, "reference_sites_in_r²SCAN": [{"neighbours": "4 As at 2.35 to 2.36 Å", "Bader_charge_e": 0.18}]}, {"line": "N 1s", "atom": "N2", "which": "the defect's own N", "neighbours_in_r²SCAN": "3 Ga at 1.99 Å and 1 Cu at 2.10 Å", "Bader_charge_in_r²SCAN_e": -1.34, "against": "the line of N_As(0) in the same crystal", "shift_eV": {"r²SCAN": -0.91, "HSE06": -0.99, "PBEsol": -0.82}, "agreement_between_methods": "The three methods agree on the sign. They span 0.17 eV, or 19% of their mean size.", "parts_in_r²SCAN_eV": {"initial_state": -1.03, "screening": 0.12}, "alignment_and_images_included_in_r²SCAN_eV": -0.34, "reference_sites_in_r²SCAN": [{"neighbours": "4 Ga at 2.07 Å", "Bader_charge_e": -1.34}]}, {"line": "Ga 2p", "atom": "Ga4", "which": "the Ga whose bonds the defect changes most, or one of several such, which is on or near a site of its own, 2.0 Å from the nearest part of the defect", "neighbours_in_r²SCAN": "1 N at 1.99 Å and 3 As at 2.52 Å", "Bader_charge_in_r²SCAN_e": 0.91, "against": "the line of Ga in the perfect crystal", "shift_eV": {"r²SCAN": -0.31, "HSE06": -0.3, "PBEsol": -0.3}, "agreement_between_methods": "The three methods agree on the sign. They span 0.01 eV, or 3% of their mean size.", "parts_in_r²SCAN_eV": {"initial_state": -0.44, "screening": 0.13}, "alignment_and_images_included_in_r²SCAN_eV": -0.38, "reference_sites_in_r²SCAN": [{"neighbours": "4 As at 2.45 Å", "Bader_charge_e": 0.67}]}], "structure_in_r²SCAN": {"shape": "One Cu lies 0.54 Å from a 4-fold site of Ga, with 1 N at 2.10 Å and 3 As at 2.46 to 2.47 Å. One N lies on a 4-fold site of As, with 3 Ga at 1.99 Å and 1 Cu at 2.10 Å. Those two atoms are 2.10 Å apart.", "largest_force_eV_per_Å": 0.04, "triplet_above_the_closed_shell_at_this_structure_and_k_point_eV": 1.28, "references": {"Cu_Ga(-2)": "One Cu lies on a 4-fold site of Ga, with 4 As at 2.35 to 2.36 Å.", "N_As(0)": "One N lies on a 4-fold site of As, with 4 Ga at 2.07 Å."}, "primitive_cell_Å": ["2.8340 -2.8341 0.0000", "-2.8340 0.0000 -2.8340", "2.8340 2.8341 0.0000"], "supercell_matrix": [[3, 6, 3], [3, 0, 3], [3, 0, -3]], "nearest_image_Å": 17}, "run_times": ["r²SCAN relaxation in VASP, with core levels and a triplet's single point, 3 runs (216 atoms): 2,160 to 2,757 s each on 16 vCPUs (AMD EPYC).", "r²SCAN relaxation of the perfect cell in VASP, with core levels (216 atoms): 655 s on 16 vCPUs (AMD EPYC).", "r²SCAN single point in VASP, and its Bader charges in critic2, 4 runs (216 atoms): 976 to 1,359 s each on 16 vCPUs (AMD EPYC, Intel Xeon).", "r²SCAN single points without a core hole and with each, in VASP, from a semilocal warm-up, 6 runs (216 atoms): 730 to 3,962 s each on 16 vCPUs (AMD EPYC, Intel Xeon).", "HSE06 single point without a core hole, in VASP, from a semilocal warm-up, 6 runs (216 atoms): 1,531 to 3,233 s each on 16 vCPUs (AMD EPYC).", "HSE06 single point with a core hole, in VASP, from a semilocal warm-up, 7 runs (216 atoms): 1,321 to 3,195 s each on 16 vCPUs (AMD EPYC, Intel Xeon).", "PBEsol single points without a core hole and with each, in VASP, from a semilocal warm-up, 6 runs (216 atoms): 564 to 1,615 s each on 16 vCPUs (AMD EPYC, Intel Xeon).", "PBEsol single point without a core hole, in VASP, from a semilocal warm-up (216 atoms): 140 s on 16 vCPUs (Intel Xeon)."]}